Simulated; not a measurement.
{"formula": "Sc6Ni2Au", "space_group": "Immm", "property": "orbital make-up of the electronic states", "method": {"name": "r²SCAN, with Löwdin's projections of the states", "program": "our DFT code", "known_error": "In our tests on 61 crystals, our DFT code and VASP agreed within 0.05 eV on a centre and 1 point on a share nine times in ten, but another choice of orbitals often changes a share by 10 to 60% of itself, and typically moves a centre by 0.1 eV, or by 0.3 for an early metal's d and 0.7 for a metal's p."}, "notes": ["Our DFT code projects the states on free atoms' orbitals, made orthogonal by Löwdin's method, and our own script averages over energy, so counts and shares are approximate.", "A shell's centre is the mean energy of the middle 80% of its filled states, over all its element's atoms, and its marks are the means around their 10% and 90% points. Its count includes its share of the bonds, so a formally empty shell has one too.", "Energies are from the Fermi level, and states are counted down to −12 eV, or −17 for Sc 3d. A shell may have gaps between its marks, so its centre is a mean and needn't be a level. Weight in a distant band can pull a mark far out, and the centre too.", "Densities of states are of both spins, and are converged to about 5%, except beside narrow peaks and in dips. Those at the Fermi level are averaged over about 0.1 eV, so beside a steep edge they take in its tail.", "The rest of the states lies in shells that aren't named, such as most elements' outer s, or in no orbital, as between the atoms. Most metals' empty p shells aren't projected on, so their neighbours' counts and shares take in part of that weight.", "The d shell of Sc is wide enough to take in part of the neighbours' states, so its weight in the filled states and at the Fermi level can be too high.", "These states are calculated without spin–orbit coupling, which would split Au 5d."], "values": {"filled_shells": {"Sc 3d": {"electrons_per_atom": 1.9, "centre_eV": -1.4, "lower_mark_eV": -3.8, "upper_mark_eV": -0.2}, "Ni 3d": {"electrons_per_atom": 8.9, "centre_eV": -2.28, "lower_mark_eV": -3.0, "upper_mark_eV": -1.3}, "Au 5d": {"electrons_per_atom": 9.5, "centre_eV": -5.13, "lower_mark_eV": -5.5, "upper_mark_eV": -4.6}}, "states_at_the_fermi_level_per_eV_per_atom": 1.03, "mean_states_per_eV_per_atom_in_ranges_from_the_fermi_level": {"−1.5 to 0 eV": 0.8, "−0.3 to 0 eV": 1.1, "0 to 0.3 eV": 0.9, "0 to 1.5 eV": 1.24}, "shares_at_the_fermi_level_percent": {"Sc 3d": 68, "Ni 3d": 7, "Au 5d": 1, "the rest": 24}, "states_at_the_fermi_level_per_eV_per_atom_of_its_element": {"Sc 3d": 1.06, "Ni 3d": 0.33, "Au 5d": 0.084}}, "structure": {"cell": {"a": 8.72, "b": 8.809, "c": 9.141}, "sites": [["Sc", "8l", 0, 0.3001, 0.2391], ["Sc", "8m", 0.2031, 0, 0.1716], ["Sc", "8n", 0.2834, 0.3154, 0], ["Ni", "4g", 0, 0.1472, 0], ["Ni", "4i", 0, 0, 0.3734], ["Au", "2b", 0, 0.5, 0.5], ["Au", "2d", 0.5, 0, 0.5]], "relaxed_in": "r²SCAN", "starting_structure": "a calculated one from the Alexandria database"}, "ground_state": {"method": "r²SCAN", "program": "our DFT code", "energy_above_hull_meV_per_atom": 22, "magnetic_order": "none"}, "notes_on_the_results": {"notes": ["Within 1.5 eV of the Fermi level the density of states, per eV and atom and averaged over about 0.1 eV, is highest (1.86) at +1.05 eV. Within 1.5 eV of the Fermi level it is lowest (0.48) at −1.05 eV."]}, "run_times": {"this_property": ["Our DFT code, r²SCAN single point with density of states (18 atoms, 6×6×6 k-mesh, 11×11×11 k-mesh for the density of states): 71 s on 16 vCPUs (AMD EPYC)."]}}